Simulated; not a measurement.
{"formula": "Sc3RuC4", "space_group": "C2/m", "property": "Seebeck coefficient against doping and temperature", "of": {"carriers": "holes"}, "method": {"name": "Boltzmann equation at a constant relaxation time, on r²SCAN's bands with spin–orbit coupling", "program": "The DFT code and BoltzTraP2 26.3.1", "known_error": "In our tests on six undoped semimetals at 300 K, it had the wrong sign in four, and missed the measured coefficients by 9 to 177 μV/K. In later tests with the DFT code on ScAs and WSi₂, whose bands overlap by over 1 eV, it had the right signs, and missed their small coefficients by up to 7 μV/K. Our only test on a doped crystal whose bands overlap by over 0.1 eV in r²SCAN was Cu₃SbSe₄, which is really a semiconductor, and there it missed measured coefficients by up to 340 μV/K."}, "notes": ["Each mass is that of one parabolic band with as many holes and the same conductivity or Seebeck coefficient. Those are of the holes alone, and count the undoped crystal's own among them.", "The values without an axis are for grains of all orientations side by side. In so low a symmetry the axes are the conductivity's principal ones, which are found anew at each doping and temperature.", "While one sign of carrier conducts, the coefficient depends on how the relaxation time changes with energy, and not on its length. The second set of values has scattering in proportion to the density of states, which in doped crystals missed measurements by more, nearly always falling short, and sometimes had the wrong sign. Among undoped semimetals it had the measured sign in CoSi, NbP, NbAs, TaAs and ScAs, but on r²SCAN's bands not in Fe₂VAl.", "Doping only moves the Fermi level in the static crystal's bands, which is crude at 10²¹ per cm³. Phonon drag and polarons are left out, and whether the crystal can be so doped or so heated isn't calculated."], "caution": "Some of these results are doubtful; see the notes after them.", "values": {"seebeck_coefficient_microvolt_per_K": null}, "structure": {"cell": {"a": 12.803, "b": 4.471, "c": 6.678, "beta": 105.13}, "sites": [["Sc", "2a", 0, 0, 0], ["Sc", "2c", 0, 0, 0.5], ["Sc", "4i", 0.3094, 0, 0.4044], ["Sc", "4i", 0.3113, 0, 0.9061], ["Ru", "4i", 0.4997, 0, 0.2641], ["C", "8j", 0.1285, 0.1596, 0.315], ["C", "8j", 0.1294, 0.1592, 0.8138]], "relaxed_in": "r²SCAN", "starting_structure": "a measured one from the Crystallography Open Database"}, "ground_state": {"method": "r²SCAN", "program": "dft", "energy_above_hull_meV_per_atom": 0, "magnetic_order": "none"}, "notes_on_the_results": {"notes": ["The interpolation puts a band edge 51 meV beyond every calculated level, which is more than our check allows. So the figures are only a guide, and aren't counted as this crystal's values.", "The undoped crystal's own electrons and holes change the coefficient by 10 μV/K or more up to 10²¹ per cm³ at 300 K, up to 10²¹ at 600 K and up to 10²¹ at 900 K, and the second set's often at heavier doping and lower temperature too. Those values hang on the overlap, and on giving electrons and holes the same relaxation time. r²SCAN can close a real gap.", "The bands have an overlap of 0.86 eV, against an overlap of 0.89 eV without spin–orbit coupling. A narrow gap or an overlap can change much with the method, and these results with it.", "Within 0.3 eV of their top, the valence bands have maxima at Γ (one valley) and at a point near k = (0.33, 0.26, −0.52) (4 valleys, 0.19 eV lower). Here k is in the reciprocal axes of the conventional cell. Valleys with a barrier of under 15 meV between them count as one.", "BoltzTraP2 interpolated the bands from 600 k-points that symmetry leaves distinct, and misses further points in and around the overlap by about 9 meV.", "If the real crystal has a gap, even HSE06 may leave it too narrow or closed, since the structure was relaxed without one, which can move the bonds that set it.", "The undoped values hang on the overlap, and the coefficient above all on the assumption that electrons and holes have the same relaxation time.", "The highest power factor is sought among the dopings of 10¹⁷ to 10²¹ per cm³ that give the coefficient the carriers' own sign, and leave the Fermi level within 0.5 eV of the overlap. At 300 and 600 K it is still rising at one of those limits. At 300, 600 and 900 K its coefficient is under 100 μV/K in size, so the carriers' own conduction of heat would leave a poor thermoelectric."]}, "run_times": {"this_property": ["r²SCAN+SOC single point with band energies, 4 runs (16 atoms, 288 k-points): from 40 s (bands at 64 k-points) to 92 s (bands at 270 k-points) on 16 vCPUs (AMD EPYC), summing to 3.9 min.", "BoltzTraP2, band interpolation and Boltzmann transport (16 atoms, 14 bands, 600 irreducible k-points): 8 s on 4 vCPUs (AMD EPYC).", "BoltzTraP2, band interpolation and search for valleys (16 atoms, 14 bands, 600 irreducible k-points): 5 s on 4 vCPUs (AMD EPYC).", "Together these used 64 vCPU-minutes."]}}